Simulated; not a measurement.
{"formula": "Rb2CeSnTe4", "space_group": "P2/m", "property": "relaxed structure and formation energy", "method": {"name": "r²SCAN+rVV10", "program": "dft", "known_error": "On compounds with a large volume per atom in our tests, it missed measured formation enthalpies by 0.06 eV per atom and volumes by 1.7% on average. Its competing phases and elements may have used any of our builds. Put on one zero, their energies agreed within 0.13 meV per atom in nine of ten, but about one magnetic run in fifty ended in another state."}, "notes": ["A learned potential took the relaxation's first steps, and DFT finished it. No distortion of lower symmetry was looked for, except any that an order of spins or orbitals brings, so the crystal may be unstable against one.", "The values with spin–orbit coupling rest on a further run, with no atom moved and the spins started along c. All the others leave it out.", "The hull is built from a list of measured and predicted phases of these elements, in the same method. Most of those were relaxed by a learned potential and then loosely by DFT, which in a few left the potential's cell as it was.", "The states at the Fermi level are averaged over about 0.1 eV.", "A label such as Rb1 counts that element's sites, in the structure's order.", "The formation energy is relative to bcc Rb, fcc Ce, grey Sn and trigonal Te.", "Our list of phases has no other structure of this formula, so none was compared.", "r²SCAN leaves the 4f electron of trivalent Ce at the Fermi level, which can make an insulator a metal. A partly filled 4f shell has several states in r²SCAN, and a calculation can end in one that is up to 0.1 eV per atom above the lowest.", "r²SCAN+rVV10 can give a metal moments that are too large, or that the real one lacks, and can choose the wrong order.", "The moment on Ce is the spin alone, without the orbital moment, which opposes the spin and is usually larger."], "caution": "Some of these results are doubtful; see the notes after them.", "structure": {"cell": {"a": 7.991, "b": 4.535, "c": 8.827, "beta": 107.04}, "sites": [["Rb", "1a", 0, 0, 0], ["Rb", "1e", 0.5, 0.5, 0], ["Ce", "1f", 0, 0.5, 0.5], ["Sn", "1g", 0.5, 0, 0.5], ["Te", "2m", 0.2386, 0, 0.7042], ["Te", "2n", 0.2696, 0.5, 0.2994]], "relaxed_in": "r²SCAN+rVV10", "before_relaxation": {"source": "a calculated one from the Alexandria database", "space_group": "P2/m", "cell": {"a": 8.121, "b": 4.65, "c": 8.818, "beta": 107.21}, "sites": [["Rb", "1a", 0, 0, 0], ["Rb", "1e", 0.5, 0.5, 0], ["Ce", "1f", 0, 0.5, 0.5], ["Sn", "1g", 0.5, 0, 0.5], ["Te", "2m", 0.2262, 0, 0.6973], ["Te", "2n", 0.2556, 0.5, 0.3021]]}}, "values": {"formation_energy_eV_per_atom": -1.129, "energy_above_hull_meV_per_atom": 57, "cohesive_energy_eV_per_atom": 3.57, "band_gap_eV": 0.0, "states_at_fermi_level_per_eV_per_atom": 1.12, "unenhanced_sommerfeld_coefficient_mJ_per_K2_per_mol_of_atoms": 2.64, "density_g_per_cm3": 5.11, "volume_Å3_per_atom": 38.22, "magnetic_order": "ferromagnetic", "kind_of_order_is_decided_in_this_method": false, "net_moment_μB_per_formula_unit": 1.03, "formation_energy_with_spin_orbit_eV_per_atom": -1.121, "band_gap_with_spin_orbit_eV": 0.0, "states_at_fermi_level_with_spin_orbit_per_eV_per_atom": 0.58, "dimensions_of_bonding": 3, "is_polar": false, "nearest_neighbours_Å": {"Sn–Te": 3.12, "Ce–Te": 3.16, "Rb–Te": 3.62}, "neighbours": {"Rb1": "6 Te at 3.66 Å [RbTe₆ octahedron, angles 76 to 104°]", "Rb2": "6 Te (4 at 3.62 and 2 at 3.64 Å) [RbTe₆ octahedron, angles 77 to 103°]", "Ce": "6 Te at 3.16 Å [CeTe₆ octahedron, angles 86 to 94°]", "Sn": "6 Te (4 at 3.12 and 2 at 3.13 Å) [SnTe₆ octahedron, angles 87 to 93°]", "Te1": "1 Sn at 3.13 Å, 2 Ce at 3.16 Å and 3 Rb (2 at 3.62 and 1 at 3.66 Å)", "Te2": "2 Sn at 3.12 Å, 1 Ce at 3.16 Å and 3 Rb (1 at 3.64 and 2 at 3.66 Å)"}, "lowest_mixture_of_other_formulas": [{"formula": "RbCeTe2", "space_group": "R-3m", "share_of_atoms": 0.5, "formation_energy_eV_per_atom": -1.664, "structure_is_from": "the Materials Project"}, {"formula": "Rb2SnTe3", "space_group": "Cmce", "share_of_atoms": 0.375, "formation_energy_eV_per_atom": -0.848, "structure_is_by_analogy": true}, {"formula": "SnTe", "space_group": "Fm-3m", "share_of_atoms": 0.125, "formation_energy_eV_per_atom": -0.283, "structure_is_from": "the Materials Project"}], "energy_above_that_mixture_meV_per_atom": 57}, "notes_on_the_results": {"notes": ["Another state ties with parallel spins, which are shown by convention.", "Through its 6 Te, Ce shares edges with 2 Ce and 4 Sn. Through its 6 Te, Sn shares edges with 4 Ce and 2 Sn. That count leaves out Rb.", "The magnetic order is undecided, since the lowest states are too close to rank with confidence.", "Spin–orbit coupling's change in the states at the Fermi level is so large that it may come from a sharp peak in the density of states, and is then unreliable."]}, "run_times": {"relaxation_and_ground_state": ["The learned potential PET-MAD, first guess at the structure, which DFT may not use (8 atoms): 13 s on 4 vCPUs (Intel Xeon).", "r²SCAN+rVV10 single point, 2 runs (8 atoms): 13 s (144 k-points, light settings) and 25 s (32 k-points, spin-polarised) on 4 vCPUs (AMD EPYC).", "r²SCAN+rVV10 single point, 3 runs (16 atoms, spin-polarised, light settings): from 18 s to 25 s (both of those: 72 k-points) on 16 vCPUs (Intel Xeon), summing to 62 s.", "r²SCAN+rVV10 relaxation, with its SCF unconverged (8 atoms, 140 k-points, spin-polarised, 2 steps): 4.7 min on 16 vCPUs (Intel Xeon).", "r²SCAN+rVV10 relaxation, 5 runs (spin-polarised): from 5.8 min (8 atoms, 288 k-points, 7 steps) to 20 min (32 atoms, 90 k-points, 4 steps) on 16 vCPUs (Intel Xeon), summing to 61 min.", "r²SCAN+rVV10 single point, 10 runs (spin-polarised, light settings): from 35 s (8 atoms, 168 k-points) to 6.5 min (16 atoms, 84 k-points) on 16 vCPUs, summing to 19 min.", "r²SCAN+rVV10 relaxation, 2 runs (8 atoms): 19 s (140 k-points, 6 steps) and 22 s (360 k-points, 2 steps) on 16 vCPUs (Intel Xeon).", "r²SCAN+rVV10 single point with band energies, 3 runs (8 atoms, 360 k-points, spin-polarised): from 4.7 min (bands at 42 k-points) to 13 min (bands at 218 k-points) on 16 vCPUs (Intel Xeon), summing to 23 min.", "r²SCAN+rVV10 single point with density of states (8 atoms, 72 k-points, 576-point k-mesh for the density of states, spin-polarised): 1.8 min on 16 vCPUs (Intel Xeon).", "r²SCAN+rVV10+SOC single point with density of states (8 atoms, 72 k-points, 576-point k-mesh for the density of states): 77 s on 16 vCPUs (Intel Xeon).", "Together these used 30 vCPU-hours."]}}